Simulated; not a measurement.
{"formula": "NiInAtO6", "space_group": "P4_2nm", "property": "relaxed structure and formation energy", "method": {"name": "r²SCAN+U (U = 2.4 eV on Ni)", "program": "our DFT code", "known_error": "On oxides and halides with a U in our tests, it missed measured formation enthalpies by 0.03 eV per atom and volumes by 1% on average."}, "notes": ["DFT took every step of the relaxation. No distortion of lower symmetry was looked for, except any that an order of spins or orbitals brings, so the crystal may be unstable against one.", "The values with spin–orbit coupling rest on a further run, with no atom moved and the spins started along c. All the others leave it out. In our tests on six compounds, our DFT code and VASP differed by 0.01 eV per atom on average in the coupling's effect on the formation energy.", "The hull is built from a list of measured and predicted phases of these elements, in the same method. Most of those were relaxed by a learned potential and then loosely by DFT, which in a few left the potential's cell as it was.", "The energies of the metals with a U, and of O₂, F₂ and Cl₂, each have a shift that is fitted to measured formation enthalpies.", "A label such as O1 counts that element's sites, in the structure's order.", "Our list of phases has no other structure of this formula, so none was compared.", "Nearly all the compounds of At from which the hull is built are copies of like elements' compounds, so a missing competing phase is likelier than usual.", "Spin–orbit coupling, left out unless a result names it, is strong in At. In our r²SCAN tests it raised four astatides' formation energies by 0.2 eV per At atom, lowered KAtF₄'s by as much, and narrowed the astatides' gaps by up to 0.9 eV.", "Astatine has no stable isotope, so this crystal is radioactive.", "Its gap is called direct or indirect in the zone of the magnetic cell, which is twice as large as the crystal's primitive cell and folds its bands.", "In our tests on oxides of divalent Mn or Ni, the gap in r²SCAN with a U was mostly too narrow, by up to 1.8 eV.", "r²SCAN+U can choose the wrong magnetic order, or give one to a crystal that really has none."], "caution": "Some of these results are doubtful; see the notes after them.", "values": {"formation_energy_eV_per_atom": -0.924, "energy_above_hull_meV_per_atom": 82, "band_gap_eV": 0.06, "gap_is_direct": false, "least_direct_gap_eV": 0.12, "density_g_per_cm3": 7.24, "volume_Å3_per_atom": 12.23, "magnetic_order": "antiferromagnetic", "kind_of_order_is_decided_in_this_method": true, "net_moment_μB_per_formula_unit": 0.0, "formation_energy_with_spin_orbit_eV_per_atom": -0.84, "band_gap_with_spin_orbit_eV": 0.08, "dimensions_of_bonding": 3, "is_polar": true, "nearest_neighbours_Å": {"At–O": 2.01, "Ni–O": 2.05, "In–O": 2.13}, "neighbours": {"Ni": "6 O (2 at 2.05, 2 at 2.06 and 2 at 2.07 Å) [NiO₆ octahedron, angles 76 to 100°]", "In": "6 O (4 at 2.13 and 2 at 2.17 Å) [InO₆ octahedron, angles 76 to 102°]", "At": "6 O (2 at 2.01 and 4 at 2.02 Å)", "O1": "1 At at 2.02 Å, 1 Ni at 2.06 Å and 1 In at 2.13 Å", "O2": "1 At at 2.02 Å, 1 Ni at 2.05 Å and 1 In at 2.17 Å", "O3": "1 At at 2.01 Å, 1 Ni at 2.07 Å and 1 In at 2.13 Å"}, "shortest_distances_of_other_pairs_Å": {"Ni–In": 3.17}, "lowest_mixture_of_other_formulas": [{"formula": "NiAt2O6", "space_group": "P2_1", "share_of_atoms": 0.5, "formation_energy_eV_per_atom": -0.657, "structure_is_by_analogy": true}, {"formula": "In2O3", "space_group": "Ia-3", "share_of_atoms": 0.278, "formation_energy_eV_per_atom": -1.94, "structure_is_from": "the Materials Project"}, {"formula": "Ni7O8", "space_group": "Fm-3m", "share_of_atoms": 0.119, "formation_energy_eV_per_atom": -1.166, "structure_is_from": "our own calculations"}, {"formula": "O2", "share_of_atoms": 0.103}], "energy_above_that_mixture_meV_per_atom": 82}, "structure": {"cell": {"a": 4.794, "c": 9.575}, "sites": [["Ni", "2a", 0, 0, 0], ["In", "2a", 0, 0, 0.3313], ["At", "2a", 0, 0, 0.6663], ["O", "4c", 0.1862, 0.1862, 0.8304], ["O", "4c", 0.198, 0.198, 0.5094], ["O", "4c", 0.203, 0.203, 0.1609]], "relaxed_in": "r²SCAN+U (U = 2.4 eV on Ni)", "before_relaxation": {"source": "a guess, made by putting other elements into another crystal's structure, with its cell estimated from like compounds, by learned potentials and a fit to DFT's volumes", "space_group": "P4_2nm", "cell": {"a": 4.761, "c": 9.496}, "sites": [["Ni", "2a", 0, 0, 0], ["In", "2a", 0, 0, 0.329], ["At", "2a", 0, 0, 0.6656], ["O", "4c", 0.1817, 0.1817, 0.8217], ["O", "4c", 0.1926, 0.1926, 0.5166], ["O", "4c", 0.2172, 0.2172, 0.1608]]}}, "notes_on_the_results": {"notes": ["Through its 6 O, Ni shares edges with 1 In and 1 At, and corners with 4 In and 4 At. Through its 6 O, In shares edges with 1 Ni and 1 At, and corners with 4 Ni and 4 At. Through its 6 O, At shares edges with 1 Ni and 1 In, and corners with 4 Ni and 4 In.", "The formation energy is relative to Ni's fitted energy, tetragonal In, solid At₂ (a calculated form, as the solid has never been made) and O₂'s fitted energy.", "The relaxed crystal is itself among the listed phases, one built by analogy with a form of NiInIO₆.", "Occupations of the d shells' natural orbitals, out of 1 for each spin, with U = 2.4 eV on Ni: Ni, majority 1.00 × 2, 0.99, 0.98, 0.97 and minority 1.00, 0.99, 0.98, 0.14 × 2.", "The electrons with a U may settle in several states, and this is the lowest that a search found in this cell.", "Spin–orbit coupling changes the gap by at most a third, and on average narrows the direct gaps by under a third of the least one, so the bands are taken not to be inverted by it. Its band edges weren't searched for again with spin–orbit coupling, so its gap with that may be too wide."]}, "run_times": {"relaxation_and_ground_state": ["Our DFT code, r²SCAN+U single point, 9 runs: from 40 s (18 atoms, 100 k-points, light settings) to 92 s (18 atoms, 100 k-points, spin-polarised, light settings) on 4 vCPUs (Intel Xeon), summing to 9.8 min.", "Our DFT code, r²SCAN+U single point, 7 runs (spin-polarised): from 17 s (36 atoms, 75 k-points, light settings) to 3.2 min (36 atoms, 224 k-points) on 16 vCPUs, summing to 6.4 min.", "Our DFT code, r²SCAN+U relaxation, 4 runs: from 75 s (18 atoms, 192 k-points, spin-polarised, 3 steps) to 3.3 min (18 atoms, 100 k-points, spin-polarised, 10 steps) on 16 vCPUs, summing to 10 min.", "Our DFT code, r²SCAN+U search for the lowest filling of the orbitals (36 atoms, 6 k-points, spin-polarised, light settings): 68 s on 4 vCPUs (Intel Xeon).", "Our DFT code, r²SCAN+U single point with band energies, 3 runs (36 atoms, spin-polarised): from 99 s (72 k-points, bands at 15 k-points) to 7.4 min (224 k-points, bands at 175 k-points) on 16 vCPUs, summing to 14 min.", "Our DFT code, r²SCAN+U+SOC single point with band energies (36 atoms, 72 k-points, bands at 15 k-points): 14 min on 16 vCPUs (Intel Xeon).", "Together these used 13 vCPU-hours."]}}